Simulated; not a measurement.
{"formula": "Sc2NiIrGa4", "space_group": "Amm2", "property": "optical response and colour of a metal", "method": {"name": "r²SCAN", "program": "dft", "known_error": "In our tests on 21 metals, its reflectance near 633 nm missed the measured one by 4 percentage points in the median, but by 19 to 28 in copper, TiN and AuAl₂, and in an earlier test by 38 in VN."}, "notes": ["The spectrum is that of independent particles, without local fields or spin–orbit coupling. The free electrons' damping isn't calculated, but taken as 0.1 eV. The transitions between bands are smeared by 0.1 eV, and their lifetimes, which would smooth peaks and dips, are left out.", "A reflectance is a flat surface's at normal incidence, and the colour is that of its mirror reflection in daylight. They and ε are means over polarisations. The film is free-standing and has that mean ε, and the sunlight is AM1.5G. The sphere is far smaller than the wavelength, and a value for a range is a mean over photon energy.", "The lowest plasmon is taken as the first energy at which ε₁ rises through zero with an ε₂ under 2, or under 5 if that zero is sharp. The strongest peak of energy loss can lie far higher. Over 8 eV ε₁ often grazes zero, so the plasmon can be many eV wide, and another zero could have counted. Its energy hasn't been tested against measurement."], "structure": {"cell": {"a": 6.573, "b": 4.076, "c": 9.594}, "sites": [["Sc", "2a", 0, 0, 0], ["Sc", "2b", 0.5, 0, 0.1559], ["Ni", "2a", 0, 0, 0.2818], ["Ir", "2b", 0.5, 0, 0.8689], ["Ga", "4c", 0.1912, 0, 0.7114], ["Ga", "4c", 0.2907, 0, 0.4398]], "relaxed_in": "r²SCAN", "starting_structure": "a calculated one from the Open Quantum Materials Database"}, "values": {"unscreened_plasma_energy_of_free_electrons_eV": 4.17, "least_unscreened_plasma_energy_over_polarisations_eV": 3.46, "polarisation_of_plasmon_and_onset": "along b", "lowest_plasmon_eV": 15.65, "interband_onset_eV": null, "reflectance_percent": {"450 nm": 46, "550 nm": 51, "633 nm": 54, "650 nm": 54}, "permittivity_at_633_nm": {"ε1": -0.07, "ε2": 20}, "interband_ε2": {"0.5 eV": 64, "0.75 eV": 29, "1 eV": 23, "1.25 eV": 26, "1.5 eV": 22, "2 eV": 19, "3 eV": 14, "5 eV": 9.4}, "plasmonic_quality_−ε1/ε2_at_633_nm": 0.0, "colour_CIELAB": {"L*": 76, "a*": 2, "b*": 5, "C*": 5}, "sunlight_absorbed_by_an_opaque_piece_percent": 44, "daylight_through_a_10_nm_film_percent": 27, "width_of_hyperbolic_range_eV": 0.0, "absorption_of_a_small_sphere_in_water_um2_per_um3": {"400 to 700 nm": 16, "700 to 1350 nm": 5.8}, "mean_interband_ε2_from_800_to_2500_nm": 29}, "ground_state": {"method": "r²SCAN", "program": "dft", "energy_above_hull_meV_per_atom": 16, "magnetic_order": "none"}, "notes_on_the_results": {"notes": ["The free electrons' plasma energy is 4.17 eV (3.5 along a, 5.0 along b and 3.9 along c). The plasmon is given for light polarised along b, where the crystal conducts best. That polarisation's ε₁ first rises through zero at 2.50 eV, but with an ε₂ of 8.8 that is too damped to count as a plasmon. The lowest zero that is sharp, or has little loss, is the plasmon at 15.65 eV.", "For light polarised along b, the ε₂ of the transitions between bands is already over 1 at 0.3 eV, the lowest energy that is looked at, so no onset is given. A clear window, in which it stays under 1 just above the plasmon, is looked for only where the plasmon lies under 5 eV.", "At 633 nm, by axis, ε is −1.4 + 25i along a, −3.4 + 15i along b and 4.6 + 21i along c. Depending on the polarisation, it reflects 58% along a, 54% along b and 51% along c, a contrast of 7 points.", "The absorption of a small sphere of it in water has no strong, clear peak between 0.5 and 5 eV, but rises to 53 μm² per μm³ by 5 eV. The sphere's plasmon needs ε₁ near −3.5 and a small ε₂.", "From 2.85 eV to 4.43 eV, ε₁ is negative for one polarisation and positive for another, and that is the widest of several such stretches. But to count as hyperbolic it has to be larger in size than ε₂ in both, and no such range is 0.05 eV wide. Within that stretch it comes nearest at 3.80 eV, where ε is −3.7 + 11i along a, 5.2 + 13i along b and 2.2 + 11i along c."]}, "run_times": {"this_property": ["r²SCAN single point with independent-particle optics (8 atoms, 540 k-points, 270-point k-mesh for the optics, 115 bands, k·p interpolation between the k-points): 2.0 min on 4 vCPUs (AMD EPYC)."]}}